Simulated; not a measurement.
{"formula": "Hf2FeP", "space_group": "P2_1/m", "property": "Bader charges", "method": {"name": "r²SCAN, with Bader's analysis of the density", "program": "our DFT code", "known_error": "In our tests on over 100 crystals, our DFT code's and VASP's mean charges of an element differed by 0.01 e in the median, and by about 0.3 e at most, in perchlorates, where our DFT code's match a calculation with all the electrons."}, "notes": ["A Bader charge is not an oxidation state: in a salt it's usually smaller, and in an alloy it also counts how the atoms share the space.", "Our own script averages the atoms' charges, and gives any maximum of the density on a bond between two like atoms of a non-metal or metalloid to those atoms.", "Electrons between the atoms, as in an electride, count as an atom's unless the density has a maximum there.", "The values leave out spin–orbit coupling.", "The remaining notes are on the crystal's structure and ground state.", "r²SCAN puts the magnetic metals Cr, Fe and Co too low in energy beside many of their compounds, so one that has been made can seem unstable, most of all where that element is among its competing phases.", "r²SCAN can give a metal moments that are too large, or that the real one lacks, and can choose the wrong order."], "structure": {"cell": {"a": 5.243, "b": 3.512, "c": 7.559, "beta": 108.7}, "sites": [["Hf", "2e", 0.2107, 0.25, 0.425], ["Hf", "2e", 0.7214, 0.25, 0.9316], ["Fe", "2e", 0.1291, 0.25, 0.7838], ["P", "2e", 0.6323, 0.25, 0.2874]], "relaxed_in": "r²SCAN", "starting_structure": "a calculated one from the Alexandria database"}, "values": {"mean_charges_e": {"Hf": 1.46, "Fe": -1.22, "P": -1.7}, "mean_basin_volumes_Å3": {"Hf": 14.4, "Fe": 17.3, "P": 19.7}}, "ground_state": {"method": "r²SCAN", "program": "our DFT code", "energy_above_hull_meV_per_atom": 112, "magnetic_order": "antiferromagnetic"}, "run_times": {"this_property": ["Our DFT code, r²SCAN single point with Bader charges (8 atoms, 672 k-points, spin-polarised): 83 s on 16 vCPUs (AMD EPYC)."]}}